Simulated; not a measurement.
{"formula": "ScCl3", "space_group": "R-3", "property": "relaxed structure and ground state", "method": {"name": "AM05", "program": "VASP 6.6.1", "in_general": "The crystal is relaxed with density functional theory in VASP, a plane-wave PAW code, using AM05, a GGA functional, with spin. DFT starts from a learned potential's guess (PET-MAD or PET-OMat) where that lies near the starting structure, and from the starting structure too where the guess goes far. A few collinear magnetic orders are tried wherever a moment survives, and the relaxation keeps the starting symmetry unless such an order lowers it. All this is at 0 K, for perfectly ordered crystals, without zero-point energy, spin–orbit coupling, a Hubbard U or long-range dispersion forces. VASP gives the energies, forces and stresses, and our own optimiser moves the atoms and the cell, with the stress corrected for the finite cutoff."}, "caution": "Some of these results are doubtful; see the notes after them.", "structure": {"cell": {"a": 6.437, "c": 28.163}, "sites": [["Sc", "6c", 0, 0, 0.1667], ["Cl", "18f", 0, 0.37, 0.5504]], "relaxed_in": "AM05", "starting_structure": "a measured one from the Crystallography Open Database", "before_relaxation": {"space_group": "R-3", "cell": {"a": 6.378, "c": 17.79}, "sites": [["Sc", "6c", 0, 0, 0.1667], ["Cl", "18f", 0.001, 0.3457, 0.5791]]}}, "values": {"volume_Å3_per_atom": 42.1, "density_g_per_cm3": 1.49, "band_gap_eV": 3.96, "least_direct_gap_eV": 3.98, "magnetic_order": "none"}, "measured": ["The calculation began from the structure of COD 1558410 (Acta Chemica Scandinavica, 1994, doi:10.3891/acta.chem.scand.48-0294)."], "notes_on_the_results": {"notes": ["Relaxed ScCl₃: space group R-3, 8 atoms in the primitive cell, 42.10 Å³ per atom, 1.49 g/cm³", "Neighbours: Sc has 6 Cl at 2.48 Å [ScCl₆ octahedron, angles 83 to 97°]. Cl has 2 Sc at 2.48 Å (97° apart). The shortest Sc–Sc distance is 3.72 Å.", "The strongest bonds, judged by their lengths, form layers, and the shortest contact between those is Cl–Cl at 6.86 Å.", "DFT ends in this structure from a learned potential's guess, which lay near the starting structure.", "Elemental Cl couldn't be calculated in AM05, so there is no formation energy.", "Magnetism: no moments survive from a start with parallel spins.", "Band gap (AM05): 3.96 eV, indirect, from the zone-boundary point k = (0.5, 0, 0.5) to a point near k = (0.57, −0.29, 0.25). At their nearest, the two edges' k-points lie 0.30 Å⁻¹ apart. The least direct gap is 3.98 eV, at the zone-boundary point k = (0.5, 0, 0.5). Here k is in the reciprocal axes of the conventional cell."], "on_the_method": {"caveats": ["Its layers, chains or molecules are all but unbound in this functional, so its volume probably depends on where the relaxation stopped."]}}, "run_times": {"this_calculation": ["VASP, AM05 single point (8 atoms, 25 k-points, spin-polarised, light settings): 35 s on 16 vCPUs (AMD EPYC).", "The learned potential PET-OMat, finite-difference Hessian to precondition DFT's relaxation, 4 runs (8 atoms): 10 to 12 s each on 4 vCPUs (AMD EPYC), summing to 44 s.", "VASP, AM05 relaxation, 4 runs (8 atoms): from 21 min (25 k-points, 3 steps) to 41 min (25 k-points, 7 steps) on 16 vCPUs (AMD EPYC), summing to 1.9 h.", "VASP, AM05 single point with band energies (8 atoms, 32 k-points, bands at 150 k-points): 5.7 min on 16 vCPUs (AMD EPYC).", "Together these used 32 vCPU-hours."]}}